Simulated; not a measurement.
{"material": "amorphous Zr₉₀Al₁₀ oxide", "family": "amorphous high-κ oxides", "design": {"base": "Zr", "second": "Al", "second_percent": 10, "third": null, "third_percent": 0, "fourth": null, "fourth_percent": 0, "nitrogen": 0}, "nominal_atomic_percent": {"Al": 3.39, "O": 66.1, "Zr": 30.51}, "method": "One cell of this glass, which learned potentials quenched from the melt and DFT then relaxed. One cell's values scatter about the glass's. Springs kept the hot anions from pairing. So fast a quench leaves more disorder than a real glass has, and the composition may really crystallise or unmix. VASP then calculated the cells in r²SCAN+rVV10 at one k-point, without spin. A cell counts as relaxed if no force is over 0.15 eV/Å. A learned potential proposes how the ions follow a strain or a field, and directions in which it slides are pinned. That can leave one cell's modulus a fifth too high. The moduli are Voigt's averages, an upper bound. Neighbours are counted within 1.32 times the cation's usual distance to its three nearest anions, and their means are over the cations. The mean bond length averages each kind of bond's median. The formation energy is from the elements' crystals and molecules, whose runs had their own cutoff and k-meshes, with no correction. The electrons' responses are plain r²SCAN's. The spectrum is of independent electrons on a finer mesh, with the empty bands raised by HSE06's shift. Tauc's line is fitted where α is 30,000 to 200,000 per cm, and no gap is given where it ends well below the cells' lowest transitions. The index is at 633 nm, from ε∞ in a finite field, with that spectrum's dispersion.", "check_against_measurements": {"summary": "Against measurements on dense films and bulk glasses of oxides and oxynitrides, this method's mean error, and its root-mean-square error in a change, were: density 1% low and 5% (45 cases); Young's modulus 18% low and 21% (29 cases); index 1% high and 3% (34 cases); dielectric constant κ 3% low and 37% (76 cases); Tauc gap 13% low and 23% (31 cases, and 1 with no value). Over amorphous materials of all sorts, they were 1% high and 2% for 50 bond lengths, and 1% high and 13% for 53 coordination numbers. No formation energy or thermal conductivity was compared.", "properties": {"density": {"bar": "met", "least_change_taken_as_resolved": "12%"}, "Young's modulus": {"bar": "missed, with an error in a change of 21% (23% among films), against a bar of 11% and 64% for predicting no change", "least_change_taken_as_resolved": "26%"}, "refractive index": {"bar": "missed, with an error in a change of 4.1% among films, against a bar of 3.5% and 19% for predicting no change", "least_change_taken_as_resolved": "7%"}, "dielectric constant κ": {"bar": "missed, with an error in a change of 37% (45% among films), against a bar of 15% and 90% for predicting no change", "least_change_taken_as_resolved": "57%"}, "Tauc gap": {"bar": "missed, with an error in a change of 23%, against a bar of 9% and 39% for predicting no change", "least_change_taken_as_resolved": "26%"}, "mean bond length": {"bar": "missed, with an error in a change of 2.7% among films, against a bar of 2% and 22% for predicting no change", "least_change_taken_as_resolved": "4%"}, "mean coordination number": {"bar": "missed, with an error in a change of 13% (15% among films), against a bar of 10% and 69% for predicting no change", "least_change_taken_as_resolved": "17%"}}}, "known_limit": "In the comparison with measurements, five of nine films with much La or Zr had a calculated κ of 1.6 to 1.8 times the measured one, though two of LaLuO₃ had a third too little. So a rise in κ that comes from adding either may not be real.", "atoms_in_the_cell": {"Al": 4, "O": 66, "Zr": 30}, "density_g_per_cm3": 5.163, "youngs_modulus_gpa": 120.315, "mean_coordination": 6.176, "mean_bond_length_angstrom": 2.099, "formation_energy_ev_per_atom": -3.584, "static_dielectric_constant": 21.351, "refractive_index": 2.125, "tauc_gap_ev": 5.122, "bulk_modulus_gpa": 118.892, "shear_modulus_gpa": 45.186, "electronic_dielectric_constant": 4.365, "hse06_gap_between_levels_at_gamma_ev": 5.125, "failures": [], "structure_from_the_learned_potential": {"cubic_cell_side_angstrom": 10.788, "positions_angstrom": {"Al": [[8.189, 5.987, 9.686], [0.746, 6.139, 9.008], [2.49, 3.573, 3.685], [9.326, 3.484, 6.489]], "O": [[3.052, 0.032, 4.439], [1.889, 8.48, 4.982], [9.013, 9.725, 3.747], [6.024, 1.764, 8.448], [7.043, 9.777, 7.365], [4.492, 3.743, 8.539], [9.789, 0.115, 8.668], [5.564, 2.224, 3.283], [9.798, 5.687, 8.902], [4.044, 1.414, 10.572], [5.983, 6.022, 4.21], [7.815, 7.103, 2.652], [9.608, 2.669, 4.908], [2.098, 6.802, 3.024], [1.752, 4.445, 5.197], [6.125, 2.472, 5.798], [3.412, 4.157, 0.37], [4.519, 8.717, 5.043], [6.374, 1.847, 0.723], [6.239, 4.448, 1.432], [3.352, 6.384, 5.893], [0.349, 7.88, 9.416], [9.607, 4.819, 3.127], [8.552, 0.677, 6.104], [6.569, 0.064, 4.587], [2.971, 2.356, 2.122], [9.747, 8.829, 6.851], [8.198, 2.72, 7.547], [9.799, 10.086, 0.785], [2.617, 2.728, 7.39], [8.514, 5.369, 0.588], [4.678, 6.402, 10.727], [3.987, 10.335, 2.034], [4.821, 9.191, 10.002], [7.283, 7.419, 10.64], [1.552, 9.476, 2.326], [1.068, 5.365, 0.014], [1.092, 2.209, 9.762], [10.029, 6.697, 4.926], [2.47, 7.697, 0.342], [7.507, 7.533, 5.637], [8.59, 1.894, 10.029], [1.223, 4.224, 2.422], [6.734, 9.601, 1.705], [1.102, 10.331, 10.012], [10.174, 7.569, 1.426], [7.205, 4.472, 9.49], [5.305, 4.925, 6.47], [2.565, 5.868, 8.675], [4.173, 0.427, 6.9], [7.389, 3.928, 4.154], [1.29, 0.11, 6.738], [0.664, 6.423, 7.1], [10.096, 3.404, 0.844], [3.66, 2.828, 4.936], [7.8, 7.065, 8.282], [1.257, 2.052, 4.022], [8.525, 2.071, 2.483], [0.08, 3.238, 7.168], [5.095, 7.579, 7.879], [2.474, 8.825, 8.034], [4.561, 7.304, 2.285], [0.627, 1.447, 1.581], [8.477, 5.026, 6.314], [7.096, 10.391, 9.855], [3.916, 4.551, 2.958]], "Zr": [[8.182, 9.579, 5.567], [0.418, 9.557, 8.173], [3.228, 4.72, 7.12], [3.289, 8.578, 3.252], [10.35, 2.85, 2.966], [10.312, 5.571, 1.406], [1.216, 2.125, 6.133], [7.886, 0.775, 8.205], [6.448, 3.703, 7.802], [10.379, 1.024, 10.479], [2.946, 9.626, 6.283], [1.608, 3.245, 0.512], [4.801, 2.946, 1.374], [4.021, 1.771, 8.614], [3.628, 7.596, 9.411], [6.609, 8.627, 8.97], [8.156, 5.851, 4.275], [6.291, 6.507, 1.352], [8.576, 8.986, 2.012], [5.556, 10.651, 0.534], [7.693, 1.825, 4.387], [3.127, 5.97, 1.379], [0.736, 8.826, 0.528], [5.385, 4.063, 4.424], [4.838, 1.025, 4.994], [9.404, 6.772, 7.015], [5.378, 7.078, 5.869], [1.291, 6.515, 5.073], [7.951, 3.249, 0.557], [2.205, 0.572, 2.646]]}}, "structure_relaxed_by_dft": {"cubic_cell_side_angstrom": 10.785, "positions_angstrom": {"Al": [[8.175, 5.986, 9.691], [0.741, 6.132, 9.005], [2.492, 3.565, 3.682], [9.33, 3.494, 6.508]], "O": [[3.053, 0.009, 4.431], [1.882, 8.473, 4.987], [8.994, 9.709, 3.728], [6.02, 1.773, 8.448], [7.055, 9.773, 7.368], [4.488, 3.754, 8.515], [9.783, 0.131, 8.661], [5.588, 2.223, 3.279], [9.784, 5.702, 8.913], [4.042, 1.427, 10.57], [5.982, 6.027, 4.2], [7.826, 7.087, 2.649], [9.621, 2.678, 4.926], [2.085, 6.797, 3.029], [1.761, 4.428, 5.198], [6.122, 2.474, 5.801], [3.422, 4.165, 0.371], [4.522, 8.705, 5.04], [6.375, 1.845, 0.724], [6.223, 4.46, 1.452], [3.344, 6.387, 5.895], [0.358, 7.881, 9.405], [9.616, 4.813, 3.13], [8.561, 0.677, 6.096], [6.571, 0.063, 4.59], [2.98, 2.358, 2.131], [9.748, 8.82, 6.852], [8.195, 2.719, 7.544], [9.79, 10.086, 0.778], [2.62, 2.719, 7.373], [8.499, 5.36, 0.593], [4.686, 6.421, 10.731], [3.985, 10.33, 2.036], [4.816, 9.202, 9.993], [7.31, 7.431, 10.647], [1.553, 9.476, 2.314], [1.064, 5.352, 0.009], [1.099, 2.209, 9.756], [10.023, 6.685, 4.935], [2.47, 7.694, 0.351], [7.512, 7.526, 5.64], [8.584, 1.9, 10.026], [1.234, 4.222, 2.421], [6.697, 9.531, 1.697], [1.098, 10.337, 10.008], [10.175, 7.561, 1.406], [7.199, 4.465, 9.489], [5.301, 4.935, 6.451], [2.562, 5.879, 8.682], [4.18, 0.42, 6.892], [7.395, 3.927, 4.156], [1.301, 0.116, 6.733], [0.66, 6.385, 7.098], [10.097, 3.399, 0.847], [3.664, 2.812, 4.913], [7.772, 7.045, 8.275], [1.261, 2.052, 4.017], [8.527, 2.074, 2.493], [0.086, 3.258, 7.195], [5.087, 7.584, 7.882], [2.471, 8.829, 8.036], [4.554, 7.297, 2.301], [0.632, 1.451, 1.572], [8.461, 5.021, 6.323], [7.102, 10.384, 9.868], [3.905, 4.556, 2.97]], "Zr": [[8.182, 9.58, 5.562], [0.418, 9.577, 8.159], [3.215, 4.727, 7.122], [3.287, 8.585, 3.253], [10.353, 2.848, 2.969], [10.308, 5.562, 1.402], [1.199, 2.135, 6.132], [7.875, 0.779, 8.211], [6.447, 3.718, 7.786], [10.375, 1.03, 10.477], [2.959, 9.611, 6.28], [1.614, 3.242, 0.51], [4.806, 2.95, 1.378], [4.019, 1.771, 8.603], [3.619, 7.61, 9.404], [6.611, 8.622, 8.971], [8.162, 5.851, 4.274], [6.277, 6.524, 1.359], [8.565, 8.966, 1.988], [5.557, 10.646, 0.538], [7.695, 1.831, 4.394], [3.122, 5.967, 1.389], [0.735, 8.827, 0.517], [5.389, 4.066, 4.411], [4.835, 1.028, 4.985], [9.395, 6.771, 7.024], [5.39, 7.069, 5.869], [1.286, 6.505, 5.059], [7.944, 3.247, 0.556], [2.204, 0.572, 2.646]]}}, "run_times": ["melt and quench on the learned potential PET-MAD-S 1.6 (with VASP's single points, to correct its pressure), 6 runs (98 to 103 atoms): 6,072 to 8,430 s each on 4 vCPUs (AMD EPYC).", "r²SCAN+rVV10 relaxation in VASP, 6 runs (98 to 103 atoms): 296 to 1,331 s each on 16 vCPUs (AMD EPYC).", "r²SCAN response to a field in VASP, 4 runs (98 to 100 atoms): 1,031 to 3,110 s each on 16 vCPUs (AMD EPYC, Intel Xeon).", "r²SCAN+rVV10 force constants in VASP, 4 runs (98 to 100 atoms): 543 to 706 s each on 16 vCPUs (AMD EPYC).", "r²SCAN+rVV10 elastic constants in VASP, 6 runs (98 to 103 atoms): 612 to 1,087 s each on 16 vCPUs (AMD EPYC, Intel Xeon).", "HSE06 levels in VASP, 4 runs (98 to 100 atoms): 206 to 445 s each on 16 vCPUs (AMD EPYC).", "r²SCAN optical spectrum in VASP, 4 runs (98 to 100 atoms): 657 to 885 s each on 16 vCPUs (AMD EPYC, Intel Xeon)."]}